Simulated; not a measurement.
{"material": "amorphous SiO₂/largely crystalline HfO₂ with an oxide layer of Ac, at 3.6×10¹⁴ cations/cm²", "family": "thinner and thicker dipole layers between amorphous silica and largely crystalline hafnia", "design": {"dopant": "Ac", "codopant": null, "share": 50, "cations": 4}, "added_cations_1e14_per_cm2": {"Ac": 3.63}, "method": "Learned potentials made this structure. NEP89 quenched the two films, and PET-MAD relaxed them, and then, with every mass set to 25 u, melted the middle of the stack at 5000 K, held it at 3200 K for 4.5 ps, cooled it to 1400 K in 9 ps and then to 100 K, and relaxed it. r²SCAN at 500 eV (PAW, Γ point, dipole correction) then relaxed it for up to 12 steps, towards 0.12 eV/Å. Atoms tagged 0 stayed where the potentials put them, and those tagged 2 moved as one body. The undoped stacks' and crystalline oxides' values were calculated beforehand in the DFT code, with the same PAW files. A threshold shift is the vacuum step of a blank, which is the same stack with a layer of HfO₂, less this stack's. The blank's layer has as many cations as this one. What HSE06 adds to the blank is taken from a blank with eight. No cell was tested for whether bonds still join the silica to the hafnia.", "check_against_measurements": "At this dose the method failed its check. With La, Al and Y, mean shifts from the blank were 0.165 V off, where predicting no shift gives 0.166, though the three came out in the measured order. From the stack with no layer, which wasn't the check's zero, they were 0.05 V off. The measured values were interpolated or scaled from other doses, and the other elements and quantities are unchecked at this one. No measured shift was compared for Ac.", "limits": "There is no silicon channel, gate metal or fixed charge, and the layer was put at the interface by hand. The potentials have no explicit long-range electrostatics. PET-MAD's energies favour large dipoles more than r²SCAN's do, so it probably exaggerates differences between layers. The slab's free faces can set its gap. The melt's height is fixed by an assumed volume for each oxide, which the added thickness mostly repeats.", "note": "This is one small glass. Its step scatters from glass to glass by 0.6 to 1.2 V, depending on the layer, so only the mean of many is a prediction. A state's shares are as the DFT code divides it among the atoms, and another division would give other shares.", "zero_of_the_shifts": "The blank only adds HfO₂ to HfO₂, which should shift nothing, yet its vacuum step lies 0.21 ± 0.05 V from that of the stack with no layer, for an unknown cause. So the zero of these shifts is unsure by about that much, and those from the blank were mostly more negative than the measured ones.", "threshold_shift_of_all_cells_V": {"mean": -0.321, "standard_error": 0.074, "cells": 128, "mean_from_the_stack_with_no_layer": -0.108}, "r2SCAN": {"vacuum_step_hafnia_less_silica_eV": -0.431, "slab_gap_eV": 4.181, "highest_filled_state_shares": {"O": 0.94, "Si": 0.0, "Hf": 0.05, "Ac": 0.0}, "lowest_empty_state_shares": {"O": 0.4, "Si": 0.0, "Hf": 0.6, "Ac": 0.0}, "threshold_shift_V": -0.882, "largest_force_left_eV_per_angstrom": 0.119, "dopants": {"Ac": {"effective_coordination_number": 5.8, "oxygen_bond_angstrom": 2.516, "share_of_its_oxygens_on_Si": 0.53, "share_of_its_oxygens_on_Hf": 0.65}}, "Si_O_Si_bridges": 43, "oxygens_on_one_Si": 10, "O_O_bonds": 0}, "structure_from_the_learned_potentials": {"cell_angstrom": [10.5, 10.5, 28.0], "elements": "O Si O Si O O O Si Si Si Si O O O O O O O Si O O O O O O O O Si Si O O O Si Si Si Si O O O O O Si O Si Si O O Si O O O Si Si Si O O Si O O O O O O O O O O Si Si O O Si O O O O Hf O Hf O Hf O O O O O O O Hf O O O O Hf O Hf Hf Hf Hf Hf O O O O O O O O Hf Hf O O O O O O O O Hf Hf O O Hf O Hf O O Hf O Hf O Hf O O Hf O Hf O Hf Hf O Hf O O Ac Ac O O O O Ac O O Ac", "tags": "1110001101110111100011001101110100101100111100011110000000010000010000011221121111111212211212212211222212111121112221121222222221121121221211221111111111", "positions_angstrom": [[8.07, 7.231, 11.884], [3.993, 3.311, 12.978], [6.65, 2.532, 9.903], [8.991, 2.382, 6.382], [5.299, 9.043, 7.281], [9.316, 6.219, 5.296], [1.055, 10.114, 14.443], [9.382, 1.651, 11.419], [4.609, 7.704, 7.864], [1.756, 3.013, 10.906], [6.506, 2.214, 11.501], [1.862, 9.998, 10.213], [9.418, 9.768, 7.644], [0.21, 2.63, 11.192], [6.814, 5.654, 9.575], [0.579, 8.797, 12.329], [4.185, 5.204, 9.75], [3.86, 3.095, 8.17], [1.38, 1.75, 6.741], [6.755, 5.609, 5.289], [4.254, 4.657, 13.837], [4.876, 7.654, 9.46], [10.026, 8.776, 5.295], [5.055, 3.831, 6.03], [5.495, 6.576, 11.72], [5.843, 0.81, 11.732], [8.08, 2.36, 7.736], [5.416, 6.232, 10.11], [8.885, 5.777, 11.83], [10.277, 5.914, 12.648], [10.437, 7.407, 7.494], [8.862, 1.089, 9.957], [5.292, 5.45, 5.962], [2.692, 6.386, 6.313], [2.542, 0.707, 9.39], [8.342, 5.941, 8.922], [3.73, 1.93, 13.74], [9.24, 5.471, 10.209], [0.071, 2.704, 6.655], [8.96, 0.892, 5.678], [1.888, 4.062, 9.689], [10.334, 9.807, 13.413], [7.92, 4.825, 12.743], [1.117, 8.652, 10.795], [9.948, 10.167, 6.146], [8.339, 5.241, 7.481], [8.464, 3.611, 5.463], [7.572, 1.528, 9.016], [8.049, 2.317, 12.058], [9.904, 0.556, 12.467], [5.474, 3.337, 12.185], [4.161, 2.634, 6.648], [5.199, 0.071, 7.796], [8.218, 5.172, 5.862], [0.951, 0.298, 6.143], [2.693, 2.35, 5.976], [10.4, 7.28, 5.863], [2.547, 5.174, 7.406], [3.906, 0.121, 8.775], [10.298, 8.56, 9.893], [8.208, 7.57, 8.763], [5.4, 6.366, 7.329], [3.919, 6.022, 5.279], [6.625, 0.3, 8.504], [1.715, 1.569, 8.305], [2.756, 1.739, 10.638], [4.995, 1.237, 6.67], [9.597, 8.398, 8.494], [3.162, 4.442, 8.734], [3.12, 7.67, 7.207], [1.366, 6.71, 5.462], [6.632, 7.401, 12.663], [2.164, 7.471, 10.826], [1.826, 9.808, 22.717], [1.827, 6.31, 22.721], [10.388, 5.17, 16.764], [3.909, 4.006, 18.606], [1.824, 2.807, 22.717], [6.76, 6.22, 17.586], [2.552, 0.656, 16.816], [4.011, 1.494, 15.784], [5.442, 7.866, 17.081], [5.622, 3.015, 18.968], [5.4, 6.214, 19.074], [4.302, 3.271, 16.727], [4.231, 4.56, 20.708], [6.761, 6.709, 14.134], [9.48, 4.566, 20.706], [2.977, 8.058, 22.293], [0.616, 10.262, 18.952], [7.774, 4.268, 17.855], [9.484, 8.058, 20.708], [5.678, 0.934, 16.674], [2.973, 1.058, 22.29], [6.752, 1.06, 20.904], [1.334, 6.547, 17.207], [0.391, 9.808, 21.188], [5.642, 6.31, 21.192], [2.447, 8.978, 15.299], [9.245, 8.044, 18.518], [9.477, 1.064, 20.705], [1.506, 4.56, 20.903], [9.517, 9.812, 22.656], [9.515, 2.812, 22.657], [0.304, 6.376, 19.055], [9.519, 6.31, 22.663], [2.589, 3.686, 12.162], [8.248, 6.384, 18.963], [2.575, 0.606, 18.823], [9.544, 4.656, 18.562], [6.756, 4.561, 20.902], [2.662, 2.584, 18.95], [4.039, 9.77, 18.905], [6.506, 2.794, 14.884], [4.227, 1.059, 20.707], [7.078, 6.309, 22.72], [4.268, 9.811, 22.665], [10.312, 2.807, 19.026], [6.582, 2.846, 16.958], [8.222, 1.06, 22.289], [10.493, 8.059, 16.996], [4.268, 6.307, 22.661], [8.227, 8.059, 22.291], [1.511, 8.059, 20.901], [2.973, 4.557, 22.291], [7.075, 2.812, 22.718], [6.758, 8.058, 20.903], [5.638, 2.811, 21.191], [7.077, 9.808, 22.718], [4.081, 7.797, 18.495], [8.33, 9.782, 18.661], [5.639, 9.808, 21.192], [8.251, 1.696, 17.215], [7.976, 7.64, 16.761], [0.388, 2.81, 21.188], [2.624, 8.23, 17.172], [8.225, 4.56, 22.291], [1.502, 1.059, 20.901], [9.392, 0.961, 18.613], [0.39, 6.311, 21.192], [3.218, 8.16, 13.658], [6.341, 4.589, 14.079], [4.233, 8.065, 20.71], [4.265, 2.809, 22.66], [2.212, 6.244, 12.851], [6.62, 9.472, 15.636], [9.115, 9.126, 14.215], [6.347, 5.013, 16.05], [4.193, 10.07, 14.939], [1.442, 6.96, 15.133], [9.418, 6.829, 14.936], [6.144, 8.885, 12.985], [2.999, 5.853, 18.157], [4.133, 9.971, 12.374]]}, "structure_after_r2SCAN": {"cell_angstrom": [10.5, 10.5, 28.0], "elements": "O Si O Si O O O Si Si Si Si O O O O O O O Si O O O O O O O O Si Si O O O Si Si Si Si O O O O O Si O Si Si O O Si O O O Si Si Si O O Si O O O O O O O O O O Si Si O O Si O O O O Hf O Hf O Hf O O O O O O O Hf O O O O Hf O Hf Hf Hf Hf Hf O O O O O O O O Hf Hf O O O O O O O O Hf Hf O O Hf O Hf O O Hf O Hf O Hf O O Hf O Hf O Hf Hf O Hf O O Ac Ac O O O O Ac O O Ac", "tags": "1110001101110111100011001101110100101100111100011110000000010000010000011221121111111212211212212211222212111121112221121222222221121121221211221111111111", "positions_angstrom": [[8.183, 7.256, 11.736], [4.094, 3.374, 12.912], [6.684, 2.558, 9.89], [8.991, 2.382, 6.382], [5.299, 9.043, 7.281], [9.316, 6.219, 5.296], [1.172, 10.192, 14.308], [9.445, 1.65, 11.372], [4.609, 7.704, 7.864], [1.82, 3.011, 10.893], [6.635, 2.33, 11.512], [1.848, 10.039, 10.197], [9.418, 9.768, 7.644], [0.298, 2.583, 11.157], [6.825, 5.622, 9.541], [0.692, 8.76, 12.263], [4.202, 5.197, 9.738], [3.86, 3.095, 8.17], [1.38, 1.75, 6.741], [6.755, 5.609, 5.289], [4.296, 4.708, 13.789], [4.914, 7.64, 9.45], [10.026, 8.776, 5.295], [5.055, 3.831, 6.03], [5.59, 6.544, 11.695], [6.054, 0.916, 11.836], [8.08, 2.36, 7.736], [5.447, 6.211, 10.092], [8.99, 5.797, 11.75], [10.42, 5.911, 12.487], [10.437, 7.407, 7.494], [8.885, 1.084, 9.925], [5.292, 5.45, 5.962], [2.692, 6.386, 6.313], [2.547, 0.718, 9.382], [8.342, 5.941, 8.922], [3.882, 1.97, 13.632], [9.286, 5.434, 10.136], [0.071, 2.704, 6.655], [8.96, 0.892, 5.678], [1.89, 4.062, 9.671], [10.445, 9.789, 13.323], [8.025, 4.929, 12.723], [1.159, 8.638, 10.713], [9.948, 10.167, 6.146], [8.339, 5.241, 7.481], [8.464, 3.611, 5.463], [7.582, 1.528, 9.022], [8.2, 2.467, 11.987], [9.914, 0.507, 12.387], [5.562, 3.461, 12.111], [4.161, 2.634, 6.648], [5.199, 0.071, 7.796], [8.218, 5.172, 5.862], [0.951, 0.298, 6.143], [2.693, 2.35, 5.976], [10.4, 7.28, 5.863], [2.547, 5.174, 7.406], [3.906, 0.121, 8.775], [10.294, 8.598, 9.88], [8.208, 7.57, 8.763], [5.4, 6.366, 7.329], [3.919, 6.022, 5.279], [6.625, 0.3, 8.504], [1.715, 1.569, 8.305], [2.838, 1.758, 10.598], [4.995, 1.237, 6.67], [9.597, 8.398, 8.494], [3.162, 4.442, 8.734], [3.12, 7.67, 7.207], [1.366, 6.71, 5.462], [6.765, 7.45, 12.532], [2.191, 7.462, 10.588], [2.091, 9.861, 22.512], [2.092, 6.363, 22.516], [10.756, 5.147, 16.588], [4.188, 4.086, 18.375], [2.09, 2.861, 22.512], [6.987, 6.282, 17.414], [2.723, 0.716, 16.702], [4.191, 1.472, 15.639], [5.744, 7.97, 16.964], [5.941, 3.128, 18.741], [5.644, 6.274, 18.903], [4.486, 3.24, 16.547], [4.496, 4.613, 20.503], [6.903, 6.858, 14.052], [9.746, 4.619, 20.502], [3.242, 8.112, 22.088], [0.903, 10.302, 18.79], [8.132, 4.426, 17.314], [9.75, 8.111, 20.503], [5.956, 1.001, 16.36], [3.239, 1.112, 22.085], [7.017, 1.114, 20.699], [1.613, 6.593, 17.037], [0.656, 9.861, 20.983], [5.907, 6.363, 20.987], [2.573, 8.998, 15.108], [9.488, 8.058, 18.316], [9.743, 1.118, 20.5], [1.771, 4.613, 20.698], [9.782, 9.865, 22.451], [9.78, 2.866, 22.452], [0.555, 6.412, 18.852], [9.784, 6.363, 22.458], [2.663, 3.693, 12.121], [8.497, 6.367, 18.803], [2.839, 0.695, 18.686], [9.797, 4.694, 18.327], [7.021, 4.614, 20.697], [2.951, 2.682, 18.82], [4.285, 9.841, 18.717], [6.857, 3.027, 14.728], [4.492, 1.113, 20.502], [7.343, 6.363, 22.516], [4.533, 9.864, 22.46], [10.571, 2.859, 18.83], [6.829, 2.886, 16.764], [8.488, 1.114, 22.084], [10.778, 8.104, 16.827], [4.533, 6.36, 22.456], [8.492, 8.112, 22.087], [1.776, 8.112, 20.696], [3.239, 4.611, 22.086], [7.34, 2.865, 22.514], [7.023, 8.111, 20.698], [5.903, 2.864, 20.986], [7.342, 9.862, 22.513], [4.343, 7.868, 18.299], [8.63, 9.817, 18.494], [5.904, 9.862, 20.987], [8.481, 1.77, 17.108], [8.25, 7.654, 16.6], [0.654, 2.863, 20.983], [2.914, 8.252, 16.952], [8.49, 4.614, 22.086], [1.768, 1.112, 20.696], [9.682, 0.992, 18.414], [0.656, 6.364, 20.987], [3.32, 8.255, 13.423], [6.383, 4.77, 14.04], [4.498, 8.118, 20.505], [4.53, 2.862, 22.455], [2.379, 6.284, 12.672], [6.865, 9.446, 15.352], [9.256, 9.064, 14.121], [6.198, 5.165, 15.988], [4.313, 10.074, 14.788], [1.646, 6.993, 14.951], [9.628, 6.694, 14.806], [6.275, 8.939, 12.754], [3.267, 5.915, 17.999], [4.236, 10.092, 12.234]]}, "run_times": ["melt and quench of 2 cells with the learned potential PET-MAD, 64 runs (154 atoms): 1,925 to 4,629 s each on 4 vCPUs (AMD EPYC, Intel Xeon).", "r²SCAN relaxation, 128 runs (154 atoms): 229 to 1,231 s each on 16 vCPUs (AMD EPYC, Intel Xeon).", "HSE06 single point, 4 runs (154 atoms): 626 to 1,275 s each on 16 vCPUs (AMD EPYC)."]}